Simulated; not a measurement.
{"formula": "La6ScAg5", "space_group": "Cmmm", "property": "Bader charges", "method": {"name": "r²SCAN, with Bader's analysis of the density", "program": "our DFT code", "known_error": "In our tests on over 100 crystals, our DFT code's and VASP's mean charges of an element differed by 0.01 e in the median, and by about 0.3 e at most, in perchlorates, where our DFT code's match a calculation with all the electrons."}, "notes": ["Sites are numbered by element in the order of the structure's list, and are given only where an element's atoms differ by 0.05 e or more.", "A Bader charge is not an oxidation state: in a salt it's usually smaller, and in an alloy it also counts how the atoms share the space.", "Our own script averages the atoms' charges, and gives any maximum of the density on a bond between two like atoms of a non-metal or metalloid to those atoms.", "Electrons between the atoms, as in an electride, count as an atom's unless the density has a maximum there."], "values": {"mean_charges_e": {"La": 1.13, "Sc": 0.54, "Ag": -1.46}, "charges_of_unlike_sites_e": {"La1": 1.08, "La2": 1.16, "Ag1": -1.38, "Ag2": -1.7, "Ag3": -1.27}, "mean_basin_volumes_Å3": {"La": 26.2, "Sc": 21.4, "Ag": 32.0}}, "structure": {"cell": {"a": 5.34, "b": 16.53, "c": 7.675}, "sites": [["La", "4k", 0, 0, 0.2713], ["La", "8n", 0, 0.3253, 0.2432], ["Sc", "2b", 0.5, 0, 0], ["Ag", "2c", 0.5, 0, 0.5], ["Ag", "4i", 0, 0.1413, 0], ["Ag", "4j", 0, 0.1681, 0.5]], "relaxed_in": "r²SCAN", "starting_structure": "a calculated one from the Alexandria database"}, "ground_state": {"method": "r²SCAN", "program": "our DFT code", "energy_above_hull_meV_per_atom": 50, "magnetic_order": "none"}, "run_times": {"this_property": ["Our DFT code, r²SCAN single point with Bader charges (12 atoms, 270 k-points): 19 s on 16 vCPUs (AMD EPYC)."]}}